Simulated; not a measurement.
{"series": "Grain boundaries in Au (fcc): symmetric tilt about [11-2]", "what_changes": "the tilt angle, which is 0° on (1-10)", "about": "These values are gathered from the members' own records, and the series may have further members that aren't given here. A pair of members is compared in the methods that have both. The methods disagree on it if two put it in opposite orders, each by more than any stated margin, and it's otherwise too close to tell if one is within that margin. Signs are counted likewise. A percentage is null where the mean size is within the margin. Agreement between methods doesn't show that they're right.", "quantities": [{"quantity": "the boundary's energy, in J/m²", "methods_and_checks": ["DFT at 0 K in the DFT code, on the lowest form that a search with potentials found, but for any that was set aside. r²SCAN relaxed it, and PBEsol and RPBE are single points, scaled to their own bulk volumes. The parted faces keep the boundary's repeat, with no larger reconstruction, and may keep part of the boundary. This sort missed its lab check, of clean boundaries in metals. The median of three of our higher-energy boundaries stood for a polycrystal. The energies were measured hot, and ours are at 0 K. Works of separation are unchecked."], "members": [{"member": "23.1°, Σ75 (7-51)[11-2] symmetric tilt boundary", "note": "Few or none of the search's random starts led straight to this form, so a lower one may well exist. With all its atoms free, the cleaved cell's thin grains or its second boundary changed, and r²SCAN's work of separation was 1.59 J/m². So the half of it around that boundary was held, which can leave the work a few per cent high. The grains are distorted even in their middles (an atom's neighbours lie up to 0.30 Å from their places), so the two boundaries interact. 77% of the cell's atoms fit neither grain, so this is a wide layer, perhaps of another phase, whose energy needn't be a sharp boundary's and may depend on the cell.", "r²SCAN": 0.351, "PBEsol": 0.457, "RPBE": 0.296}, {"member": "44.4°, Σ21 (4-21)[11-2] symmetric tilt boundary", "r²SCAN": 0.375, "PBEsol": 0.516, "RPBE": 0.296}, {"member": "63.0°, Σ11 (113)[1-10] symmetric tilt boundary", "r²SCAN": 0.129, "PBEsol": 0.174, "RPBE": 0.109}, {"member": "78.5°, Σ15 (5-12)[11-2] symmetric tilt boundary", "r²SCAN": 0.418, "PBEsol": 0.558, "RPBE": 0.336}, {"member": "85.1°, Σ59 (7-13)[11-2] symmetric tilt boundary", "note": "Few or none of the search's random starts led straight to this form, so a lower one may well exist.", "r²SCAN": 0.437, "PBEsol": 0.593, "RPBE": 0.362}, {"member": "101.5°, Σ5 (210)[001] symmetric tilt boundary", "r²SCAN": 0.393, "PBEsol": 0.555, "RPBE": 0.324}, {"member": "122.9°, Σ35 (513)[11-2] symmetric tilt boundary", "r²SCAN": 0.399, "PBEsol": 0.531, "RPBE": 0.32}, {"member": "135.6°, Σ7 (321)[-111] symmetric tilt boundary", "r²SCAN": 0.347, "PBEsol": 0.482, "RPBE": 0.289}, {"member": "143.8°, Σ83 (735)[11-2] symmetric tilt boundary", "r²SCAN": 0.378, "PBEsol": 0.514, "RPBE": 0.306}, {"member": "149.6°, Σ29 (423)[11-2] symmetric tilt boundary", "r²SCAN": 0.362, "PBEsol": 0.5, "RPBE": 0.288}, {"member": "180.0°, Σ3 (111)[1-10] symmetric tilt boundary", "r²SCAN": 0.016, "PBEsol": 0.016, "RPBE": 0.013}], "agreement": {"margin": 0.02, "all methods": {"on_each_member's_sign": {"agree": 10, "disagree": 0, "too_close_to_tell": 1}, "on_each_pair's_order": {"agree": 37, "disagree": 0, "too_close_to_tell": 18}}, "PBEsol against r²SCAN": {"on_each_member's_sign": {"agree": 10, "disagree": 0, "too_close_to_tell": 1}, "on_each_pair's_order": {"agree": 41, "disagree": 0, "too_close_to_tell": 14}, "mean_difference": 0.117, "mean_absolute_difference_as_percent_of_the_mean_size": 35.8, "mean_absolute_difference_in_changes_between_members_as_percent_of_their_mean_size": 39.2}, "RPBE against r²SCAN": {"on_each_member's_sign": {"agree": 10, "disagree": 0, "too_close_to_tell": 1}, "on_each_pair's_order": {"agree": 38, "disagree": 0, "too_close_to_tell": 17}, "mean_difference": -0.0605, "mean_absolute_difference_as_percent_of_the_mean_size": 18.5, "mean_absolute_difference_in_changes_between_members_as_percent_of_their_mean_size": 21.1}}}, {"quantity": "the work of separation, in J/m²", "methods_and_checks": ["DFT at 0 K in the DFT code, on the lowest form that a search with potentials found, but for any that was set aside. r²SCAN relaxed it, and PBEsol and RPBE are single points, scaled to their own bulk volumes. The parted faces keep the boundary's repeat, with no larger reconstruction, and may keep part of the boundary. This sort missed its lab check, of clean boundaries in metals. The median of three of our higher-energy boundaries stood for a polycrystal. The energies were measured hot, and ours are at 0 K. Works of separation are unchecked."], "members": [{"member": "23.1°, Σ75 (7-51)[11-2] symmetric tilt boundary", "note": "Few or none of the search's random starts led straight to this form, so a lower one may well exist. With all its atoms free, the cleaved cell's thin grains or its second boundary changed, and r²SCAN's work of separation was 1.59 J/m². So the half of it around that boundary was held, which can leave the work a few per cent high. The grains are distorted even in their middles (an atom's neighbours lie up to 0.30 Å from their places), so the two boundaries interact. 77% of the cell's atoms fit neither grain, so this is a wide layer, perhaps of another phase, whose energy needn't be a sharp boundary's and may depend on the cell.", "r²SCAN": 1.87, "PBEsol": 2.1, "RPBE": 1.1}, {"member": "44.4°, Σ21 (4-21)[11-2] symmetric tilt boundary", "r²SCAN": 1.78, "PBEsol": 1.98, "RPBE": 1.05}, {"member": "63.0°, Σ11 (113)[1-10] symmetric tilt boundary", "r²SCAN": 2.0, "PBEsol": 2.27, "RPBE": 1.22}, {"member": "78.5°, Σ15 (5-12)[11-2] symmetric tilt boundary", "r²SCAN": 1.74, "PBEsol": 1.93, "RPBE": 1.01}, {"member": "85.1°, Σ59 (7-13)[11-2] symmetric tilt boundary", "note": "Few or none of the search's random starts led straight to this form, so a lower one may well exist.", "r²SCAN": 1.74, "PBEsol": 1.96, "RPBE": 0.99}, {"member": "101.5°, Σ5 (210)[001] symmetric tilt boundary", "r²SCAN": 1.65, "PBEsol": 1.88, "RPBE": 0.92}, {"member": "122.9°, Σ35 (513)[11-2] symmetric tilt boundary", "r²SCAN": 1.77, "PBEsol": 1.97, "RPBE": 1.03}, {"member": "135.6°, Σ7 (321)[-111] symmetric tilt boundary", "r²SCAN": 1.75, "PBEsol": 1.93, "RPBE": 1.01}, {"member": "143.8°, Σ83 (735)[11-2] symmetric tilt boundary", "r²SCAN": 1.64, "PBEsol": 1.82, "RPBE": 0.93}, {"member": "149.6°, Σ29 (423)[11-2] symmetric tilt boundary", "r²SCAN": 1.6, "PBEsol": 1.77, "RPBE": 0.9}, {"member": "180.0°, Σ3 (111)[1-10] symmetric tilt boundary", "r²SCAN": 1.76, "PBEsol": 1.99, "RPBE": 1.05}], "agreement": {"margin": 0.04, "all methods": {"on_each_member's_sign": {"agree": 11, "disagree": 0}, "on_each_pair's_order": {"agree": 37, "disagree": 0, "too_close_to_tell": 18}}, "PBEsol against r²SCAN": {"on_each_member's_sign": {"agree": 11, "disagree": 0}, "on_each_pair's_order": {"agree": 38, "disagree": 0, "too_close_to_tell": 17}, "mean_difference": 0.209, "mean_absolute_difference_as_percent_of_the_mean_size": 11.9, "mean_absolute_difference_in_changes_between_members_as_percent_of_their_mean_size": 28.0}, "RPBE against r²SCAN": {"on_each_member's_sign": {"agree": 11, "disagree": 0}, "on_each_pair's_order": {"agree": 37, "disagree": 0, "too_close_to_tell": 18}, "mean_difference": -0.735, "mean_absolute_difference_as_percent_of_the_mean_size": 41.9, "mean_absolute_difference_in_changes_between_members_as_percent_of_their_mean_size": 23.3}}}, {"quantity": "the excess volume, in Å³/Å²", "methods_and_checks": ["DFT at 0 K in the DFT code, on the lowest form that a search with potentials found, but for any that was set aside. r²SCAN relaxed it, and PBEsol and RPBE are single points, scaled to their own bulk volumes. The parted faces keep the boundary's repeat, with no larger reconstruction, and may keep part of the boundary. This sort missed its lab check, of clean boundaries in metals. The median of three of our higher-energy boundaries stood for a polycrystal. The energies were measured hot, and ours are at 0 K. Works of separation are unchecked."], "members": [{"member": "23.1°, Σ75 (7-51)[11-2] symmetric tilt boundary", "note": "Few or none of the search's random starts led straight to this form, so a lower one may well exist. With all its atoms free, the cleaved cell's thin grains or its second boundary changed, and r²SCAN's work of separation was 1.59 J/m². So the half of it around that boundary was held, which can leave the work a few per cent high. The grains are distorted even in their middles (an atom's neighbours lie up to 0.30 Å from their places), so the two boundaries interact. 77% of the cell's atoms fit neither grain, so this is a wide layer, perhaps of another phase, whose energy needn't be a sharp boundary's and may depend on the cell.", "r²SCAN": 0.26}, {"member": "44.4°, Σ21 (4-21)[11-2] symmetric tilt boundary", "r²SCAN": 0.32}, {"member": "63.0°, Σ11 (113)[1-10] symmetric tilt boundary", "r²SCAN": 0.14}, {"member": "78.5°, Σ15 (5-12)[11-2] symmetric tilt boundary", "r²SCAN": 0.31}, {"member": "85.1°, Σ59 (7-13)[11-2] symmetric tilt boundary", "note": "Few or none of the search's random starts led straight to this form, so a lower one may well exist.", "r²SCAN": 0.35}, {"member": "101.5°, Σ5 (210)[001] symmetric tilt boundary", "r²SCAN": 0.35}, {"member": "122.9°, Σ35 (513)[11-2] symmetric tilt boundary", "r²SCAN": 0.32}, {"member": "135.6°, Σ7 (321)[-111] symmetric tilt boundary", "r²SCAN": 0.29}, {"member": "143.8°, Σ83 (735)[11-2] symmetric tilt boundary", "r²SCAN": 0.35}, {"member": "149.6°, Σ29 (423)[11-2] symmetric tilt boundary", "r²SCAN": 0.36}, {"member": "180.0°, Σ3 (111)[1-10] symmetric tilt boundary", "r²SCAN": 0.02}]}]}